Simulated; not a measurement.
{"formula": "CaF2", "space_group": "Fm-3m", "property": "a dopant's or impurity's charge states, levels and formation energy", "of": {"defect": "Zr on Ca's site"}, "series": ["Guests on Ca's site in CaF2 (Fm-3m)", "Zr on Ca's site in different crystals"], "results": {"r²SCAN": {"method": {"name": "r²SCAN supercell at one k-point, searched from several starting structures in PBEsol, corrected for its size, and set against HSE06's band edges, with the energies of the states that are stable or nearly so from a larger supercell of 117 atoms", "program": "VASP 6.6.1 for the supercells and the alignment of the band edges, and our DFT code for the host's permittivities, gap in HSE06 and competing phases, with our own scripts for the search, the relaxations and the size correction", "known_error": "As it's run here, against 33 measured levels of 4d and 5d metals on a site (21 in Si or Ge), this method was 0.18 eV off on average, or 14% of the gap (35% at worst), and mostly too high, where guessing mid-gap is 26% off. Any that it didn't find in the gap (5) count as at its edge. That passed our mark. The tests of the method as it's run here weren't blind: the calculation, and our rules for which values count, were refined after results on those cases had been seen, though nothing was fitted to them. Formation energies were checked only for 8 interstitial 3d metals in Si, and were 0.43 eV (16%) from measured ones on average, and mostly too low.", "formation_energies": "They are VASP's, all lowered by 0.05 eV, which is our DFT code's difference from it on single points at a charge of +2, each with its own elements. That is because VASP's PAW files here are lighter."}, "values": {"host_band_gap_in_HSE06_eV": 9.44, "stable_charges": [2, 1, 0, -2], "further_charges_may_be_stable": true, "transition_levels": [{"charges": "+2/+1", "above_valence_band_eV": 6.1, "below_conduction_band_eV": 3.34}, {"charges": "+1/0", "above_valence_band_eV": 7.45, "below_conduction_band_eV": 2.0}, {"charges": "0/-2", "above_valence_band_eV": 8.94, "below_conduction_band_eV": 0.51}], "formation_energy_with_fermi_level_at_valence_band_top_eV": {"+2": -12.02, "+1": -5.92, "0": 1.53, "-1": 10.52, "-2": 19.41}, "formation_energy_with_fermi_level_in_mid_gap_eV": -2.57, "growth_for_these_energies": {"favours_the_defect": "most", "chemical_potentials_from_elements_at_0_K_eV": {"Zr": 0.0, "Ca": -2.43}, "in_equilibrium_with": ["elemental Zr", "solid Ca₅Zr₃F₂₂ from the Materials Project"]}, "unpaired_electrons": {"+2": 0, "+1": 1, "0": 2, "-2": 2}, "capture_of_a_carrier": {"charge_before": 1, "captures": "hole", "zero_phonon_line_eV": 6.1, "relaxation_energy_eV": 1.48, "mean_phonon_energy_meV": 56, "huang_rhys_factor": 26.6, "classical_barrier_to_nonradiative_capture_eV": 3.61, "emission_peak_if_radiative_eV": 4.62, "emission_width_at_300_K_eV": 0.76}}, "bader_charges": {"method": "Bader's partition of r²SCAN's density in our DFT code, on VASP's structures and spins, in units of e. They are usually much smaller than formal charges.", "by_the_cell's_charge": {"+2": {"guest": 2.93, "atom_that_it_replaces": 1.69, "nearest_neighbours": [{"element": "F", "count": 8, "mean_charge": -0.8, "in_the_perfect_crystal": -0.85}]}, "+1": {"guest": 2.36, "atom_that_it_replaces": 1.69, "nearest_neighbours": [{"element": "F", "count": 8, "mean_charge": -0.83, "in_the_perfect_crystal": -0.85}]}, "0": {"guest": 1.74, "atom_that_it_replaces": 1.69, "nearest_neighbours": [{"element": "F", "count": 8, "mean_charge": -0.85, "in_the_perfect_crystal": -0.85}]}, "−2": {"guest": 0.62, "atom_that_it_replaces": 1.69, "nearest_neighbours": [{"element": "F", "count": 7, "mean_charge": -0.86, "in_the_perfect_crystal": -0.85}]}}}, "second_code": {"method": "Our DFT code repeated the stable states in r²SCAN as single points on VASP's structures and spins, with its own PAW files and its own energies of the elements. It then searched each for a lower electronic state, with the spin free and the atoms held. The structures, the band edges, any change in a larger supercell and any hydrogen-like estimate are taken from the first calculation, so those aren't checked.", "levels_above_valence_band": {"(+2/+1)": {"VASP_eV": 6.1, "dft_eV": 6.16, "difference_as_percent_of_the_gap": 0.6}, "(+1/0)": {"VASP_eV": 7.45, "dft_eV": 7.46, "difference_as_percent_of_the_gap": 0.1}, "(0/−2)": {"VASP_eV": 8.94, "dft_eV": 8.91, "difference_as_percent_of_the_gap": -0.3}}, "formation_energy_from_the_elements_in_mid_gap": {"VASP_eV": -0.1, "dft_eV": -0.15}, "search_by_charge": {"+2": "It found no state more than 0.05 eV lower.", "+1": "It found no state more than 0.05 eV lower.", "0": "It found no state more than 0.05 eV lower.", "−2": "It found no state more than 0.05 eV lower."}}, "g0w0": {"method": "Our DFT code ran G₀W₀ from r²SCAN, without spin–orbit coupling, on the host's own cell, with a k-mesh of 4×4×4, and on the defect's closed shells, with the supercell's 60 sites and one k-point. A closed shell's quasiparticle gives the level with the atoms held, and our own code corrects that for the cell's size, taking its charge as a point. VASP's energy of the relaxation that follows is added where an electron leaves, and subtracted where one arrives. A level that takes several electrons at once is the mean of its steps. These levels weren't converged in the cell's size or checked against measurements, and a d or f level can depend strongly on the functional from which G₀W₀ starts.", "host's_gap_eV": 11.57, "levels": {"(+2/+1)": {"r²SCAN's_level_as_percent_of_HSE06's_gap": 65, "G₀W₀'s_level_above_its_valence_band_eV": 7.27, "as_percent_of_its_gap": 63, "steps": [{"from_charge": 2, "to_charge": 1, "G₀W₀'s_level_with_the_atoms_held_eV": 8.85, "r²SCAN's_relaxation_energy_eV": 1.55, "change_in_a_larger_supercell_eV": -0.03}]}}}}, "HSE06": {"method": {"name": "HSE06 supercell at one k-point, with the atoms relaxed from where r²SCAN left them after a search in PBEsol, and corrected for its size, with r²SCAN's changes of energy in a larger supercell of 117 atoms", "program": "Our DFT code, after the semilocal runs in VASP 6.6.1, with our own scripts for the search, the relaxations and the size correction", "known_error": "As it's run here, against 33 measured levels of 4d and 5d metals on a site (21 in Si or Ge), this method was 0.12 eV off on average, or 10% of the gap (32% at worst), and mostly too high, where guessing mid-gap is 26% off. Any that it didn't find in the gap (6) count as at its edge. That passed our mark. The tests of the method as it's run here weren't blind: the calculation, and our rules for which values count, were refined after results on those cases had been seen, though nothing was fitted to them."}, "values": {"host_band_gap_eV": 9.44, "stable_charges": [2, 1, 0, -2], "further_charges_may_be_stable": true, "transition_levels": [{"charges": "+2/+1", "above_valence_band_eV": 6.21, "below_conduction_band_eV": 3.23}, {"charges": "+1/0", "above_valence_band_eV": 7.61, "below_conduction_band_eV": 1.83}, {"charges": "0/-2", "above_valence_band_eV": 9.06, "below_conduction_band_eV": 0.38}], "capture_of_a_carrier": {"charge_before": 1, "captures": "hole", "zero_phonon_line_eV": 6.21, "relaxation_energy_eV": 1.71, "mean_phonon_energy_meV": 55, "huang_rhys_factor": 31.0, "classical_barrier_to_nonradiative_capture_eV": 2.97, "emission_peak_if_radiative_eV": 4.5, "emission_width_at_300_K_eV": 0.81}}}, "DD-RSH-CAM": {"method": {"name": "DD-RSH-CAM supercell at one k-point, with the atoms relaxed from where r²SCAN left them after a search in PBEsol, and corrected for its size, with r²SCAN's changes of energy in a larger supercell of 117 atoms", "program": "Our DFT code, after the semilocal runs in VASP 6.6.1, with our own scripts for the search, the relaxations and the size correction", "known_error": "As it's run here, against 31 measured levels of 4d and 5d metals on a site (21 in Si or Ge), this method was 0.17 eV off on average, or 13% of the gap (32% at worst), and mostly too high, where guessing mid-gap is 25% off. Any that it didn't find in the gap (6) count as at its edge. That passed our mark. It gave no value for 2 more. The tests of the method as it's run here weren't blind: the calculation, and our rules for which values count, were refined after results on those cases had been seen, though nothing was fitted to them."}, "values": {"host_band_gap_eV": 13.34, "stable_charges": [2, 1, 0, -2], "further_charges_may_be_stable": true, "transition_levels": [{"charges": "+2/+1", "above_valence_band_eV": 8.89, "below_conduction_band_eV": 4.45}, {"charges": "+1/0", "above_valence_band_eV": 10.43, "below_conduction_band_eV": 2.92}, {"charges": "0/-2", "above_valence_band_eV": 12.1, "below_conduction_band_eV": 1.24}]}}}, "formation_energy_from_the_elements_in_mid_gap": {"about": "The guest comes from its element at 0 K, and any atom that it replaces returns to its own, so no compound limits their chemical potentials. The Fermi level is in the middle of HSE06's gap, and each method has its own lowest charge there. The elements have r²SCAN's structures and magnetic orders in each method, but for weak moments and moves worth under 0.05 eV, and any change that r²SCAN found in a larger supercell is added in each. Unless it's noted otherwise, the r²SCAN and rev-vdW-DF2 values are VASP's, shifted by our DFT code's difference from it on single points in r²SCAN. The HSE06 value comes from the same code and supercells as its levels, with no dispersion forces. The rev-vdW-DF2 value comes from single points in VASP on r²SCAN's structures and spins, at each charge within 0.5 eV of the lowest in r²SCAN. HSE06's and rev-vdW-DF2's formation energies haven't been checked against measurements. HSE06's value rests on elemental Zr, and a hybrid is poorly suited to a metal with partly filled d bands.", "r²SCAN": {"program": "VASP, shifted towards our DFT code", "charge": 2, "energy_eV": -0.15}, "HSE06": {"program": "our DFT code", "charge": 2, "energy_eV": -0.38, "by_charge_with_fermi_level_at_valence_band_top_eV": {"+2": -9.83, "+1": -3.62, "0": 3.99, "−2": 22.12}}, "rev-vdW-DF2": {"program": "VASP, shifted towards our DFT code", "charge": 2, "energy_eV": 0.22}, "agreement": {"on_the_sign": "they disagree", "spread_eV": 0.6, "spread_as_percent_of_the_mean_size": 240}}, "explaining_quantities": {"about": "These are for the first supercell, and the charges that came out stable, except those whose energy is only an estimate. Each functional relaxes from the last one's structure, and stops once it's predicted to gain under 8 meV more (16 in r²SCAN, after its first step), so distances may be a few hundredths of an Å off its own minimum, or still the last one's. One k-point can split bonds that should be equal, by as much as 6% for a soft centre in a narrow gap, and so a splitting of that size doesn't show a real distortion. A guest's move off its site may be false too. Orbitals are Kohn–Sham ones at the supercell's one k-point, which misses the band edges, and count from that functional's own valence-band top with no correction for the cell's charge, so they aren't transition levels. The nearest atoms needn't all be bonded.", "host_band_edges_on_r²SCAN's_structure_with_the_mean_potentials_aligned": {"r²SCAN": {"valence_band_top_eV": 0.0, "conduction_band_bottom_eV": 8.04}, "HSE06": {"valence_band_top_eV": -1.04, "conduction_band_bottom_eV": 8.41}}, "host_static_permittivity_in_r²SCAN_principal_values": [7.2, 7.2, 7.2], "r²SCAN": {"moments_and_shares": "within VASP's atomic spheres", "nearest_atoms_of_the_replaced_atom_Å": {"F": [2.35, 2.35, 2.35, 2.35, 2.35, 2.35, 2.35, 2.35]}, "by_charge": {"+2": {"nearest_atoms_Å": {"F": [2.14, 2.14, 2.14, 2.14, 2.14, 2.14, 2.14, 2.15]}, "guest_off_its_site_Å": 0.0, "largest_move_of_a_host_atom_Å": 0.21, "the_cell's_moment_μB": 0, "highest_filled_orbital": {"eV": -0.18, "percent_on_the_guest": 0}, "lowest_empty_orbital": {"eV": 5.77, "percent_on_the_guest": 88}}, "+1": {"no_atom_moved_in_this_functional": true, "nearest_atoms_Å": {"F": [2.24, 2.24, 2.24, 2.24, 2.24, 2.24, 2.24, 2.24]}, "guest_off_its_site_Å": 0.0, "largest_move_of_a_host_atom_Å": 0.12, "the_cell's_moment_μB": 1, "moment_on_the_guest_μB": 0.76, "highest_filled_orbital": {"eV": 6.07, "percent_on_the_guest": 89}, "lowest_empty_orbital": {"eV": 6.74, "percent_on_the_guest": 89}}, "0": {"no_atom_moved_in_this_functional": true, "nearest_atoms_Å": {"F": [2.35, 2.35, 2.35, 2.35, 2.35, 2.35, 2.35, 2.35]}, "guest_off_its_site_Å": 0.0, "largest_move_of_a_host_atom_Å": 0.01, "the_cell's_moment_μB": 2, "moment_on_the_guest_μB": 1.38, "highest_filled_orbital": {"eV": 6.85, "percent_on_the_guest": 89}, "lowest_empty_orbital": {"eV": 8.5, "percent_on_the_guest": 8}}, "-2": {"nearest_atoms_Å": {"F": [2.34, 2.35, 2.36, 2.39, 2.4, 2.41, 2.79], "Ca": [3.48]}, "guest_off_its_site_Å": 0.3, "largest_move_of_a_host_atom_Å": 2.13, "the_cell's_moment_μB": 2, "moment_on_the_guest_μB": 1.1, "highest_filled_orbital": {"eV": 6.81, "percent_on_the_guest": 50}, "lowest_empty_orbital": {"eV": 8.45, "percent_on_the_guest": 46}}}}, "HSE06": {"moments_and_shares": "Hirshfeld's and Voronoi's, in our DFT code", "nearest_atoms_of_the_replaced_atom_Å": {"F": [2.35, 2.35, 2.35, 2.35, 2.35, 2.35, 2.35, 2.35]}, "by_charge": {"+2": {"nearest_atoms_Å": {"F": [2.13, 2.13, 2.13, 2.13, 2.13, 2.13, 2.13, 2.13]}, "guest_off_its_site_Å": 0.0, "largest_move_of_a_host_atom_Å": 0.23, "the_cell's_moment_μB": 0, "highest_filled_orbital": {"eV": -0.18, "percent_on_the_guest": 0}, "lowest_empty_orbital": {"eV": 7.58, "percent_on_the_guest": 70}}, "+1": {"no_atom_moved_in_this_functional": true, "nearest_atoms_Å": {"F": [2.24, 2.24, 2.24, 2.24, 2.24, 2.24, 2.24, 2.24]}, "guest_off_its_site_Å": 0.0, "largest_move_of_a_host_atom_Å": 0.12, "the_cell's_moment_μB": 1, "moment_on_the_guest_μB": 0.8, "highest_filled_orbital": {"eV": 6.41, "percent_on_the_guest": 72}, "lowest_empty_orbital": {"eV": 8.49, "percent_on_the_guest": 69}}, "0": {"no_atom_moved_in_this_functional": true, "nearest_atoms_Å": {"F": [2.35, 2.35, 2.35, 2.35, 2.35, 2.35, 2.35, 2.35]}, "guest_off_its_site_Å": 0.0, "largest_move_of_a_host_atom_Å": 0.01, "the_cell's_moment_μB": 2, "moment_on_the_guest_μB": 1.55, "highest_filled_orbital": {"eV": 7.45, "percent_on_the_guest": 71}, "lowest_empty_orbital": {"eV": 9.93, "percent_on_the_guest": 2}}, "-2": {"nearest_atoms_Å": {"F": [2.33, 2.35, 2.35, 2.39, 2.4, 2.41, 2.79], "Ca": [3.47]}, "guest_off_its_site_Å": 0.31, "largest_move_of_a_host_atom_Å": 2.14, "the_cell's_moment_μB": 2, "moment_on_the_guest_μB": 1.39, "highest_filled_orbital": {"eV": 7.54, "percent_on_the_guest": 33}, "lowest_empty_orbital": {"eV": 9.86, "percent_on_the_guest": 30}}}}, "DD-RSH-CAM": {"moments_and_shares": "Hirshfeld's and Voronoi's, in our DFT code", "nearest_atoms_of_the_replaced_atom_Å": {"F": [2.35, 2.35, 2.35, 2.35, 2.35, 2.35, 2.35, 2.35]}, "by_charge": {"+2": {"nearest_atoms_Å": {"F": [2.11, 2.11, 2.11, 2.11, 2.12, 2.12, 2.12, 2.12]}, "guest_off_its_site_Å": 0.0, "largest_move_of_a_host_atom_Å": 0.24, "the_cell's_moment_μB": 0, "highest_filled_orbital": {"eV": -0.18, "percent_on_the_guest": 0}, "lowest_empty_orbital": {"eV": 11.94, "percent_on_the_guest": 69}}, "+1": {"nearest_atoms_Å": {"F": [2.21, 2.21, 2.21, 2.21, 2.21, 2.21, 2.21, 2.21]}, "guest_off_its_site_Å": 0.0, "largest_move_of_a_host_atom_Å": 0.14, "the_cell's_moment_μB": 1, "moment_on_the_guest_μB": 0.81, "highest_filled_orbital": {"eV": 7.62, "percent_on_the_guest": 74}, "lowest_empty_orbital": {"eV": 13.06, "percent_on_the_guest": 67}}, "0": {"no_atom_moved_in_this_functional": true, "nearest_atoms_Å": {"F": [2.35, 2.35, 2.35, 2.35, 2.35, 2.35, 2.35, 2.35]}, "guest_off_its_site_Å": 0.0, "largest_move_of_a_host_atom_Å": 0.01, "the_cell's_moment_μB": 2, "moment_on_the_guest_μB": 1.59, "highest_filled_orbital": {"eV": 8.63, "percent_on_the_guest": 74}, "lowest_empty_orbital": {"eV": 13.86, "percent_on_the_guest": 2}}, "-2": {"nearest_atoms_Å": {"F": [2.36, 2.38, 2.39, 2.39, 2.41, 2.41, 2.74], "Ca": [3.53]}, "guest_off_its_site_Å": 0.26, "largest_move_of_a_host_atom_Å": 2.15, "the_cell's_moment_μB": 2, "moment_on_the_guest_μB": 1.51, "highest_filled_orbital": {"eV": 9.47, "percent_on_the_guest": 30}, "lowest_empty_orbital": {"eV": 13.96, "percent_on_the_guest": 12}}}}}, "structure": {"host": {"relaxed_in": "r²SCAN", "relaxed_by": "our DFT code", "cell": {"a": 5.438}, "sites": [["Ca", "4a", 0, 0, 0], ["F", "8c", 0.25, 0.25, 0.25]], "starting_structure": "a measured one from the Crystallography Open Database"}, "defect_in_r²SCAN": {"supercell_vectors_Å": [[-2.719, 5.438, 8.157], [8.157, 5.438, 2.719], [-8.157, 5.438, -2.719]], "the_16_nearest_atoms_from_the_guest_by_charge_Å": {"+2": [["F", 1.24, 1.24, 1.23], ["F", 1.24, -1.24, -1.23], ["F", -1.25, -1.24, 1.23], ["F", 1.23, 1.25, -1.24], ["F", 1.22, -1.25, 1.24], ["F", -1.24, 1.24, -1.24], ["F", -1.23, 1.25, 1.24], ["F", -1.23, -1.25, -1.24], ["Ca", 2.75, 0.0, 2.77], ["Ca", 2.77, 0.0, -2.74], ["Ca", -2.77, 0.0, 2.75], ["Ca", 2.75, 2.77, -0.01], ["Ca", -2.75, 0.0, -2.77], ["Ca", 0.01, 2.77, 2.75], ["Ca", 2.75, -2.77, -0.01], ["Ca", -0.01, 2.77, -2.75]], "+1": [["F", -1.28, 1.32, 1.28], ["F", 1.28, 1.31, 1.28], ["F", -1.28, -1.31, 1.28], ["F", 1.28, -1.31, -1.28], ["F", -1.28, 1.31, -1.28], ["F", -1.28, -1.32, -1.28], ["F", 1.28, 1.32, -1.28], ["F", 1.28, -1.32, 1.28], ["Ca", 2.72, 0.0, 2.74], ["Ca", 2.74, 0.0, -2.72], ["Ca", -2.74, 0.0, 2.72], ["Ca", -2.72, 0.0, -2.74], ["Ca", -2.74, 2.75, 0.01], ["Ca", 0.01, 2.75, 2.74], ["Ca", -2.74, -2.75, 0.01], ["Ca", 0.01, -2.75, 2.74]], "0": [["F", 1.36, 1.36, 1.36], ["F", 1.36, -1.36, -1.36], ["F", -1.36, 1.36, -1.36], ["F", 1.36, -1.36, 1.36], ["F", -1.36, -1.36, 1.36], ["F", -1.36, -1.36, -1.36], ["F", 1.36, 1.36, -1.36], ["F", -1.36, 1.36, 1.36], ["Ca", 2.72, -2.72, 0.0], ["Ca", -2.72, 2.72, 0.0], ["Ca", 2.72, 0.0, 2.72], ["Ca", -2.72, -2.72, 0.0], ["Ca", 2.72, 0.0, -2.72], ["Ca", 0.0, 2.72, -2.72], ["Ca", -2.72, 0.0, 2.72], ["Ca", 2.72, 2.72, 0.0]], "-2": [["F", 1.2, 1.63, 1.18], ["F", 1.18, -1.19, -1.65], ["F", -1.64, -1.21, 1.19], ["F", -1.48, 1.48, 1.15], ["F", -1.49, -1.15, -1.49], ["F", 1.17, 1.49, -1.48], ["F", -1.59, 1.63, -1.61], ["Ca", 0.02, -2.46, 2.47], ["Ca", 2.47, -2.46, 0.01], ["Ca", 2.48, 0.0, 2.46], ["Ca", -2.85, 0.15, 2.56], ["Ca", -0.16, 2.88, 2.53], ["Ca", 2.54, 0.17, -2.88], ["Ca", -0.18, -2.53, -2.89], ["Ca", 2.57, 2.88, -0.16], ["Ca", -2.9, -2.56, -0.16]]}}}, "notes": {"on all the methods": ["Charges from +2 to −2 were calculated, in a supercell of 60 atoms whose images lie 10.2 Å apart. There, at one mean-value k-point, away from Γ, VASP relaxed 61 defect structures with PBEsol, and then, with r²SCAN, the best at each charge that the defect held. A relaxation stops, often at its first step in the second functional, once it is predicted to gain under 4 meV more in the first or 8 meV in the second (16 after its first step), and that gain is counted. One that runs out of steps may have up to 50 meV left. The size correction (after Kumagai and Oba) uses a static permittivity of 7.2. Of the structures in PBEsol, 32 began from random distortions, at charges of +2, +1, 0 and −1, and one of these came to no usable end. Where PBEsol left other forms near the best there, the lowest few were relaxed in r²SCAN too. Last, four in PBEsol began from the best structure of a nearby charge. That stage, with its finds carried to nearby charges, lowered the first supercell's own state by 0.52 eV at −1 and 1.71 eV at −2.", "Only the nearest neighbours are listed, so longer bonds may be left out.", "Every value leaves out spin–orbit coupling, which in r²SCAN hardly changes the host's gap.", "The host was relaxed with its symmetry kept. On a coarser k-mesh that both codes took, VASP's gap with the supercell's PAW files differs from our DFT code's in HSE06 by −0.006 eV (−0.1%), and in DD-RSH-CAM by −0.030 eV (−0.2%).", "DD-RSH-CAM's share of exact exchange comes from the electronic permittivity in r²SCAN, and wasn't made self-consistent. Fitted to the screening in the random-phase approximation on r²SCAN's bands, its inverse range is 1.51 Å⁻¹.", "The search can still miss a lower structure. In 91 settled defects of a random sample, twelve further random starting structures at each charge that they held lowered the least energy at some Fermi level by over 0.1 eV in 11, in r²SCAN's first supercell. The median of those falls was 0.4 eV (17% of the gap), and the largest 1.9 eV. Counting unstable charges too, 27 of 424 states fell by over 0.1 eV. This record's values include no such further random structures.", "To scale any error here, 0.1 eV is 1.1% of this crystal's gap in HSE06. The tests and other runs of ours that the methods' notes cite mostly used earlier builds of the programs."], "on r²SCAN": ["Aligned by the mean electrostatic potential, HSE06's valence-band top lies 1.04 eV below r²SCAN's, and its conduction-band bottom 0.37 eV above r²SCAN's, whose gap is 8.04 eV with the supercell's settings. Unless it is said below, a deep level stays put while those edges move, so its depth changes by that edge's shift.", "With r²SCAN, VASP also relaxed the states that are stable or nearly so in a larger supercell, of 117 atoms whose images lie 12.8 Å apart, and corrected them likewise. That changed their energies by +0.09 eV at +2, +0.06 eV at +1, 0.00 eV at 0, +0.04 eV at −1 and +0.10 eV at −2. The results include those changes, while the structures and the relaxation that follows a capture are the first cell's. Any other charge takes the change of the nearest one that was repeated.", "The level (0/−2) takes more than one electron at once, but there the charge −1 lies 0.05 eV higher, so near that a negative U isn't shown.", "At a charge of +2, it has 8 F at 2.14 Å, where Ca had 8 F at 2.35 Å. At a charge of +1, with one unpaired electron and 94% of the atoms' spin on one Zr, it has 8 F at 2.24 Å, where Ca had 8 F at 2.35 Å. At a charge of 0, with two unpaired electrons and 92% of the atoms' spin on one Zr, it has 8 F at 2.35 Å, where Ca had 8 F at 2.35 Å. At a charge of −2, with two unpaired electrons and 87% of the atoms' spin on one Zr, it has 7 F at 2.34 to 2.79 Å, where Ca had 8 F at 2.35 Å (of which 1 F is now 4.19 Å away), and lies 0.3 Å off the site, and one F atom has moved 2.1 Å away from the defect's site.", "At a charge of +1 the defect can capture a hole from the valence-band top, which frees 6.10 eV. The atoms then move, by 1.6 amu^½ Å in mass-weighted distance, and give 1.48 eV to phonons, so the emission peaks at 4.62 eV. Of that relaxation, 0.69 eV is the correction for the cell's size, mostly for the ions' polarisation beyond it. The motion and its forces are only those within the cell. By the forces that set off that motion, the phonons' mean energy is 56 meV, and so the Huang–Rhys factor is 27. That makes the band 0.68 eV wide at half its height in the cold, and 0.76 eV at 300 K. The two states' parabolas cross 3.6 eV up, which is the classical barrier to capture without light. Any error in HSE06's gap passes into these energies. Stiff modes rule the phonons' mean energy, so the Huang–Rhys factor is a lower bound. This isn't the light of a transition within Zr's own d or f shells, which wasn't calculated. The hole is taken from its band's edge, though by this method it first traps itself in this crystal, by 1.76 eV, which would lower the zero-phonon line by as much. In our tests of an earlier version of this method in GaN, emission peaks were 0.15 to 0.9 eV too low, or 4 to 26% of its gap.", "Where Zr has a partly filled d or f shell, its levels are less sure, since r²SCAN misplaces such a shell. The search stops at a charge of −2, though the defect may have room for more electrons. So a level may be missing, and the formation energy too high where the Fermi level is high.", "F₂ is taken as no richer than at 1000 K and 1 bar, and all else is at 0 K. With the Fermi level less than 6.01 eV above the valence-band top its energy is below zero, so it would form until it had pushed the Fermi level back.", "HSE06 often makes so wide a gap too narrow, by a few tenths of an eV or, in the widest, by over 2 eV, so levels may lie further from one edge or both than is given, and one just inside the true gap may be missed. The edges' error also passes into the formation energies of charged states, and of those with a shallow or localised carrier.", "The chemical potentials rest on energies at 0 K in r²SCAN, by our DFT code, of the elements, the host and any competing phases, each relaxed within its symmetry and searched for lower magnetic states in small cells. Those phases were picked from lists of known and predicted crystals by earlier calculations and learned potentials' estimates, so one may have been missed. Unmeasured cells that seem to be only the host with a little of the guest weren't counted."], "on HSE06": ["Our DFT code then relaxed the perfect cell and six of the defect's structures in HSE06, on the same lattice. The perfect cell's atoms hardly moved. The valence-band top is the perfect cell's highest level, moved by HSE06's step from its k-point to the true top, and the gap of 9.4 eV is HSE06's by our DFT code.", "At each structure's end our DFT code searched for a lower electronic state, with the net spin free. The atoms were held in that search, so it can miss a state that is lower only once they have moved. For the states that count it found none more than 0.03 eV lower.", "With r²SCAN, VASP also relaxed the states that are stable or nearly so in a larger supercell, of 117 atoms whose images lie 12.8 Å apart, and corrected them likewise. That changed their energies by +0.09 eV at +2, +0.06 eV at +1, 0.00 eV at 0, +0.04 eV at −1 and +0.10 eV at −2. HSE06 wasn't run in that cell, and its energies at those charges are given the same changes. Any other charge takes the change of the nearest one that was repeated.", "As the Fermi level rises through the gap, the defect's charge goes from +2 to +1, then 0, then −2. (+2/+1) lies 6.21 eV above the valence-band top and 3.23 eV below the conduction-band bottom. (+1/0) lies 7.61 eV above the valence-band top and 1.83 eV below the conduction-band bottom. (0/−2) lies 9.06 eV above the valence-band top and 0.38 eV below the conduction-band bottom. It takes more than one electron at once (negative U), and there the charge −1 lies 0.10 eV higher.", "Counting from the valence-band top, the study from r²SCAN's energies, in the same gap, has (+2/+1) at 6.10 eV; (+1/0) at 7.45 eV; (0/−2) at 8.94 eV.", "At a charge of +2, it has 8 F at 2.13 Å, where Ca had 8 F at 2.35 Å. At a charge of +1, with one unpaired electron and 81% of the atoms' spin on one Zr, it has 8 F at 2.24 Å, where Ca had 8 F at 2.35 Å. At a charge of 0, with two unpaired electrons and 78% of the atoms' spin on one Zr, it has 8 F at 2.35 Å, where Ca had 8 F at 2.35 Å. At a charge of −2, with two unpaired electrons and 69% of the atoms' spin on one Zr, it has 7 F at 2.33 to 2.79 Å, where Ca had 8 F at 2.35 Å (of which 1 F is now 4.19 Å away), and lies 0.3 Å off the site, and one F atom has moved 2.1 Å away from the defect's site.", "The defect's own relaxation in HSE06 gained 0.01 eV at +2, 0.00 eV at +1, 0.00 eV at 0, 0.01 eV at −1 and 0.02 eV at −2.", "At a charge of +1 the defect can capture a hole from the valence-band top, which frees 6.21 eV. The atoms then move, by 1.7 amu^½ Å in mass-weighted distance, and give 1.71 eV to phonons, so the emission peaks at 4.50 eV. Of that relaxation, 0.74 eV is the correction for the cell's size, mostly for the ions' polarisation beyond it. The motion and its forces are only those within the cell. By the forces that set off that motion, the phonons' mean energy is 55 meV, and so the Huang–Rhys factor is 31. That makes the band 0.72 eV wide at half its height in the cold, and 0.81 eV at 300 K. The two states' parabolas cross 3.0 eV up, which is the classical barrier to capture without light. Any error in HSE06's gap passes into these energies. Stiff modes rule the phonons' mean energy, so the Huang–Rhys factor is a lower bound. This isn't the light of a transition within Zr's own d or f shells, which wasn't calculated. This hybrid's light, as it's calculated here, wasn't checked against measurement.", "Where Zr has a partly filled d or f shell, its levels are less sure, since its starting structures and spins come from semilocal functionals, and a hybrid too can misplace such a shell. The search stops at a charge of −2, though the defect may have room for more electrons. So a level may be missing where the Fermi level is high.", "HSE06 often makes so wide a gap too narrow, by a few tenths of an eV or, in the widest, by over 2 eV, so levels may lie further from one edge or both than is given, and one just inside the true gap may be missed."], "on DD-RSH-CAM": ["Our DFT code then relaxed the perfect cell and six of the defect's structures in DD-RSH-CAM, on the same lattice. The perfect cell's atoms hardly moved. The valence-band top is the perfect cell's highest level, moved by DD-RSH-CAM's step from its k-point to the true top, and the gap of 13.3 eV is DD-RSH-CAM's by our DFT code. DD-RSH-CAM's share of exact exchange falls from 100% at short range to 46% at long range, which is the inverse of the crystal's electronic permittivity, and is half way between at 0.3 Å.", "At each structure's end our DFT code searched for a lower electronic state, with the net spin free. The atoms were held in that search, so it can miss a state that is lower only once they have moved. For the states that count it found none more than 0.03 eV lower.", "With r²SCAN, VASP also relaxed the states that are stable or nearly so in a larger supercell, of 117 atoms whose images lie 12.8 Å apart, and corrected them likewise. That changed their energies by +0.09 eV at +2, +0.06 eV at +1, 0.00 eV at 0, +0.04 eV at −1 and +0.10 eV at −2. DD-RSH-CAM wasn't run in that cell, and its energies at those charges are given the same changes. Any other charge takes the change of the nearest one that was repeated.", "It takes more than one electron at once (negative U), and there the charge −1 lies 0.10 eV higher.", "Counting from the valence-band top, the study from r²SCAN's energies, in HSE06's gap of 9.4 eV, has (+2/+1) at 6.10 eV; (+1/0) at 7.45 eV; (0/−2) at 8.94 eV. That puts (+2/+1) 3.34 eV, (+1/0) 1.99 eV and (0/−2) 0.51 eV below HSE06's conduction-band bottom.", "At a charge of +2, it has 8 F at 2.11 Å, where Ca had 8 F at 2.35 Å. At a charge of +1, with one unpaired electron and 81% of the atoms' spin on one Zr, it has 8 F at 2.21 Å, where Ca had 8 F at 2.35 Å. At a charge of 0, with two unpaired electrons and 80% of the atoms' spin on one Zr, it has 8 F at 2.35 Å, where Ca had 8 F at 2.35 Å. At a charge of −2, with two unpaired electrons and 75% of the atoms' spin on one Zr, it has 7 F at 2.36 to 2.74 Å, where Ca had 8 F at 2.35 Å (of which 1 F is now 4.25 Å away), and lies 0.3 Å off the site, and one F atom has moved 2.2 Å away from the defect's site.", "The defect's own relaxation in DD-RSH-CAM gained 0.07 eV at +2, 0.01 eV at +1, 0.00 eV at 0, 0.02 eV at −1 and 0.03 eV at −2.", "Of that relaxation, 0.72 eV is the correction for the cell's size, mostly for the ions' polarisation beyond it. The motion and its forces are only those within the cell. By the forces that set off that motion, the phonons' mean energy is 57 meV, and so the Huang–Rhys factor is 30. That makes the band 0.73 eV wide at half its height in the cold, and 0.81 eV at 300 K. The two states' parabolas cross 7.8 eV up, which is the classical barrier to capture without light. Any error in DD-RSH-CAM's gap passes into these energies. Stiff modes rule the phonons' mean energy, so the Huang–Rhys factor is a lower bound. This isn't the light of a transition within Zr's own d or f shells, which wasn't calculated. This hybrid's light, as it's calculated here, wasn't checked against measurement.", "Where Zr has a partly filled d or f shell, its levels are less sure, since its starting structures and spins come from semilocal functionals, and a hybrid too can misplace such a shell. The search stops at a charge of −2, though the defect may have room for more electrons. So a level may be missing where the Fermi level is high.", "In our tests on seven alkali halides, DD-RSH-CAM's gap was within 0.45 eV of the measured one in five, and 0.8 and 1.3 eV too wide in the two fluorides. So this gap may be too wide, and levels may lie nearer one edge or both than is given."]}, "run_times": ["HSE06 single point, with a search for lower states, in our DFT code, 2 runs (60 atoms): 81 to 194 s each on 8 vCPUs (AMD EPYC).", "HSE06 relaxation, with a search for lower states, in our DFT code, 7 runs (60 atoms): 82 to 1,417 s each on 8 vCPUs (AMD EPYC, Intel Xeon).", "HSE06 band edges of the host in our DFT code (3 atoms): 7 s on 16 vCPUs (AMD EPYC).", "DD-RSH-CAM single point, with a search for lower states, in our DFT code, 2 runs (60 atoms): 143 to 270 s each on 8 vCPUs (AMD EPYC).", "DD-RSH-CAM relaxation, with a search for lower states, in our DFT code, 7 runs (60 atoms): 139 to 8,386 s each on 8 vCPUs (AMD EPYC, Intel Xeon).", "DD-RSH-CAM band edges of the host in our DFT code (3 atoms): 8 s on 16 vCPUs (AMD EPYC).", "HSE06 single point of a reference in our DFT code, 2 runs (1 to 2 atoms): 13 to 41 s each on 8 vCPUs (AMD EPYC).", "r²SCAN single point, with a search for lower states, in our DFT code, 5 runs (60 atoms): 30 to 199 s each on 8 vCPUs (AMD EPYC, Intel Xeon).", "r²SCAN single point of a reference in our DFT code, 2 runs (1 to 2 atoms): 3 to 8 s each on 8 vCPUs (AMD EPYC).", "G₀W₀ of the host in our DFT code (3 atoms): 6 s on 16 vCPUs (AMD EPYC).", "G₀W₀ of a doped supercell in our DFT code (60 atoms): 36 s on 16 vCPUs (AMD EPYC)."]}